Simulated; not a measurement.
{"formula": "Gd3OsO7", "space_group": "Amm2", "property": "lattice thermal conductivity", "of": {"temperature_K": 300}, "method": {"name": "the phonons' Boltzmann equation with three-phonon, four-phonon and isotope scattering but none by spins, and wave-like tunnelling between branches, on forces from r²SCAN", "program": "The DFT code, phono3py 4.13 and FourPhonon 1.3, with our own scripts for the force constants", "known_error": "In our tests near 300 K, some in PBEsol, crystals that were too anharmonic for this method or had imaginary modes came out at 0.3 to 4 times the measured value."}, "notes": ["The crystal is taken as perfectly ordered, and any mixing of its elements on one kind of site, as in a solid solution, would usually lower the conductivity, and greatly if their masses differ widely.", "An element's sites are numbered in the order in which the structure lists them.", "Wavevectors q are in the reciprocal axes of the conventional cell.", "The values leave out spin–orbit coupling.", "The remaining notes are on the crystal's structure and ground state.", "With spin–orbit coupling a gap in r²SCAN is usually too narrow, so it needn't be nearer the real one than the gap without.", "The magnetic orders were compared without spin–orbit coupling, which is strong on Os, and can change which is lowest.", "r²SCAN can choose the wrong magnetic order, or give one to a crystal that really has none."], "caution": "Some of these results are doubtful; see the notes after them.", "values": {"conductivity_W_per_m_K": null}, "structure": {"cell": {"a": 7.419, "b": 10.627, "c": 7.418}, "sites": [["Gd", "4c", 0.2484, 0, 0], ["Gd", "4d", 0, 0.2243, 0.3165], ["Gd", "4e", 0.5, 0.2307, 0.7282], ["Os", "4c", 0.251, 0, 0.525], ["O", "2a", 0, 0, 0.4508], ["O", "2b", 0.5, 0, 0.6043], ["O", "4d", 0, 0.1337, 0.0443], ["O", "4e", 0.5, 0.132, 0.9978], ["O", "8f", 0.2148, 0.126, 0.718], ["O", "8f", 0.2869, 0.1283, 0.3416]], "relaxed_in": "r²SCAN", "starting_structure": "a calculated one from the Materials Project"}, "ground_state": {"method": "r²SCAN", "program": "dft", "energy_above_hull_meV_per_atom": 0, "magnetic_order": "ferrimagnetic", "kind_of_order_is_decided_in_this_method": false}, "notes_on_the_results": {"notes": ["The conductivity isn't settled, since at 300 K the calculated widths of its phonons are on average 9.7% of their frequencies, and we trust this perturbation theory only up to 8%. The fitted force constants give no imaginary phonon.", "The solution itself came to 1.39 W/(m K), as a mean over directions. That and the figures below may be far off, and count as no values. In our tests, crystals that were too anharmonic mostly came out at 0.4 to 0.9 times their measured conductivities, but CuI at 4 times. The force constants were fitted to the forces in 70 randomly displaced supercells, with Born charges found by perturbation theory with PBEsol+U, on the crystal as relaxed in that, with a U of 2.5 eV on Os.", "By direction, the solution came to 2.02 W/(m K) along a, 1.19 along b and 0.97 along c.", "The forces are those of the ferrimagnetic state that was calculated, at 0 K. Its spins then have less symmetry than the crystal, so the fit averages the force constants over their domains, and misses the harmonic forces by 0.4%. Heat that the spins carry is left out, and so is their scattering of phonons. That scattering would lower the lattice's part, above all where the spins are disordered. In our test at 300 K, MnF₂, MnO and MnTe, and NiO and Fe₂O₃ with a U, came out at 0.7 to 1.4 times their measured conductivities, but Cr₂O₃ at 3.4 times.", "The heat capacity is 2.50 MJ/(m³ K). In displacements as large as classical thermal motion's, the cubic forces are 15% of the harmonic ones. The strongest bonds set that figure, which says little of a loosely held atom. Over all the modes, most of which carry little heat, the phonons' widths are on average 9.7% of their frequencies. Four-phonon collisions make 23% of the scattering of those that carry the heat.", "Half of the heat is carried by phonons below 138 cm⁻¹, and nine tenths below 575, in a spectrum that reaches 835. Half is carried by free paths of over 1.7 nm, in modes that hold 3.3% of the heat capacity. Half is carried by phonons that are faster than 2.3 km/s, and half by those that live longer than 0.90 ps. These medians follow whichever modes still carry the heat, so more scattering can raise them. Those figures are of the mean over directions. In the worst one, half of the heat is carried by modes that hold 4.6% of the heat capacity, and the carriers' velocities have a median component that way of 1.2 km/s, and their lifetimes a median of 0.50 ps. In the best, those are 1.6%, 2.4 km/s and 1.0 ps.", "By frequency, in steps of 100 cm⁻¹ from zero, the shares of the heat are 42, 27, 9, 5, 4, 4, 3 and 4%, with 1% above 800. By branch, counted from the lowest at each wavevector, the first 6 carry 9, 19, 4, 2, 3 and 1%, and the other 60 together 62%.", "These are the 8 modes with the largest shares of the heat on this mesh of 250 wavevectors, each with its number of equivalent wavevectors, its frequency, speed and lifetime, and their joint share: branch 2 at q = (0, 1/5, 0), ×2, 21 cm⁻¹, 3.3 km/s, 32 ps, 6.4%; branch 2 at q = (1/5, 0, 0), ×2, 29 cm⁻¹, 3.2 km/s, 19 ps, 6.1%; branch 1 at q = (1/5, 0, 0), ×2, 25 cm⁻¹, 2.5 km/s, 15 ps, 3.1%; branch 2 at q = (1/5, 1/5, 0), ×4, 33 cm⁻¹, 2.8 km/s, 7.5 ps, 2.8%; branch 1 at q = (0, 1/5, 0), ×2, 19 cm⁻¹, 2.9 km/s, 16 ps, 2.6%; branch 2 at q = (1/5, 0, 1/5), ×4, 39 cm⁻¹, 2.8 km/s, 5.0 ps, 2.0%; branch 5 at q = (1/5, 1/5, 0), ×4, 62 cm⁻¹, 4.9 km/s, 1.1 ps, 1.3%; branch 1 at q = (0, 1/5, 1/5), ×4, 26 cm⁻¹, 2.1 km/s, 4.2 ps, 0.9%. The modes nearest Γ also stand for the longer waves that the mesh misses, so their shares, and those of the lowest frequencies, depend on the mesh. The four-phonon rates are sampled at random, so the lifetime and share of a mode that is scattered mostly that way can be far off.", "It would be 39% higher without four-phonon scattering, the same with one isotope of each element, and the same by relaxation times, which treat every collision as resisting the flow. Tunnelling between modes gives 45% of it, or 0.63 W/(m K), which is left out of the shares of the heat above. Our own correction for the longest sound waves, which phono3py's mesh samples poorly, gives 5% of the conductivity. In grains of 100 nm, whose walls scatter every phonon, it is 1.31 W/(m K), or 94% as much. That includes 0.63 W/(m K) of tunnelling, which was calculated again with the walls' scattering added to the modes' widths. Of the heat in those grains, tunnelling aside, half is carried below 163 cm⁻¹ and nine tenths below 589, and the lowest three branches carry 25%. With tunnelling, the conductivity within such a grain is 1.89 W/(m K) along a, 1.08 along b and 0.96 along c. Tunnelling isn't calculated again for the mean values without four-phonon scattering and with one isotope of each element, but is held at 0.63 W/(m K).", "By the fitted force constants, the lowest optical mode at Γ is 51 cm⁻¹, moving the atoms mostly along c, with 96% of its kinetic energy on Gd (96% on Gd1); and the lowest mode of the waves that double the cell, at q = (1/2, 1/2, 1/2), is 27 cm⁻¹, moving the atoms mostly along c, with 68% of its kinetic energy on Gd (55% on Gd1), 17% on Os and 15% on O. Under 40 cm⁻¹ the fit can be off by tens of cm⁻¹, and can hide a weak instability. A mode can be low because its atoms are heavy, so these shares needn't show which atom is held most loosely.", "At 300 K its phonons are strongly damped. Heat then also shifts their frequencies, which is left out, and can change the value by a third or more.", "A separate calculation of its harmonic spectrum, by frozen waves, found no imaginary mode at its own wavevectors.", "The remaining notes are on the crystal's structure and ground state.", "The crystal's relaxation began in space group Cmcm with 22 atoms in the primitive cell, and didn't keep that symmetry.", "The magnetic order is undecided, since the lowest states are too close to rank with confidence.", "Without a U, the gap in r²SCAN of a compound with moments on an open d shell can be several times too narrow."]}, "run_times": {"this_property": ["Drawing of randomly displaced supercells: 2 s on 4 vCPUs (AMD EPYC).", "r²SCAN single point, 74 runs (spin-polarised): from 30 s (66 atoms, 2×2×2 k-mesh) to 3.9 min (110 atoms, 18 k-points) on 16 vCPUs (AMD EPYC), summing to 95 min.", "PBEsol+U single point (22 atoms, 36 k-points, spin-polarised): 35 s on 4 vCPUs (AMD EPYC).", "PBEsol+U single point (22 atoms, 144 k-points, spin-polarised): 41 s on 16 vCPUs (AMD EPYC).", "PBEsol+U relaxation (22 atoms, 36 k-points, spin-polarised, 8 steps): 42 s on 16 vCPUs (AMD EPYC).", "PBEsol+U single point with band energies, 2 runs (22 atoms, 144 k-points, spin-polarised): 62 s (bands at 67 k-points) and 1.8 min (bands at 162 k-points) on 16 vCPUs (AMD EPYC).", "PBEsol+U DFPT permittivity and Born charges with their ground state (22 atoms, 90 k-points, further k-points of its own for the field's response, spin-polarised): 7.2 min on 16 vCPUs (AMD EPYC).", "phono3py and FourPhonon, phonon Boltzmann transport with three-phonon scattering and randomly sampled four-phonon processes, after a fit of force constants to given forces (22 atoms, 250 three-phonon q-points): 7.0 min on 16 vCPUs (AMD EPYC).", "Together these used 30 vCPU-hours."]}}